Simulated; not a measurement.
{"formula": "PbPa2MoO8", "space_group": "Cmmm", "property": "effective masses", "method": {"name": "r²SCAN without spin–orbit coupling or phonons, as the bare bands' conductivity masses, averaged over each edge's carriers at 300 K", "program": "The DFT code and BoltzTraP2 26.3.1"}, "notes": ["A carrier's mass is the harmonic mean over directions.", "The distance to the next band is the least at one k-point, among the states within 0.1 eV of the edge.", "The moments are held in their order, which a real crystal may have lost at 300 K. Another order, even of nearly the same energy, can halve or double a heavy mass.", "Values are capped at 50 mₑ. A heavier mass is only rough, and the interpolation's noise can make it far too light.", "In reality an actinide's 5f bands are much changed by spin–orbit coupling and by correlation, which are left out, so the figures for any edge that is made of them are only a rough guide.", "The remaining notes are on the crystal's structure and ground state.", "Few compounds of Pa have been made, so a missing competing phase is likelier than usual.", "r²SCAN can choose the wrong magnetic order, or give one to a crystal that really has none."], "caution": "Some of these results are doubtful; see the notes after them.", "values": {"electron_mass_mₑ": 4.2, "electron_masses_by_direction_mₑ": {"along c": 1.8, "along a": 9.4, "along b": 26}, "electron_density_of_states_mass_mₑ": 7.2, "effective_density_of_conduction_states_at_300_K_per_cm3": 4.8e+20, "distance_to_the_next_conduction_band_of_its_spin_eV": 0.47, "hole_mass_mₑ": 38, "hole_masses_by_direction_mₑ": {"along a": 18, "along b": 40, "along c": "over 50"}, "hole_density_of_states_mass_mₑ": 17, "effective_density_of_valence_states_at_300_K_per_cm3": 1.8e+21, "distance_to_the_next_valence_band_of_its_spin_eV": 0.03}, "structure": {"cell": {"a": 7.009, "b": 7.196, "c": 7.122}, "sites": [["Pb", "2a", 0, 0, 0], ["Pa", "4l", 0, 0.5, 0.2561], ["Mo", "2d", 0, 0, 0.5], ["O", "4i", 0, 0.3292, 0], ["O", "4j", 0, 0.3032, 0.5], ["O", "8o", 0.1961, 0, 0.2949]], "relaxed_in": "r²SCAN", "starting_structure": "a calculated one from the Alexandria database"}, "ground_state": {"method": "r²SCAN", "program": "dft", "energy_above_hull_meV_per_atom": 168, "magnetic_order": "antiferromagnetic"}, "notes_on_the_results": {"notes": ["Holes: 18.4 mₑ along a, 40.4 along b and 1000 along c, with a harmonic mean of 37.5. Their density-of-states mass, with all bands and valleys, is 17.4 mₑ. At the edge's own wavevector, the next band of its spin lies 0.12 eV lower. Among the states within 0.1 eV of the edge, that vertical distance falls to about 0.03 eV.", "The gap of these bands, 0.73 eV, is well under HSE06's, 2.03, so their edges may be other states than the real ones, or have other shapes.", "The magnetic cell is twice as large as the crystal's primitive cell. That folds the bands, so the next band can be the same one, brought from another wavevector.", "The remaining notes are on the crystal's structure and ground state.", "Without a U, the gap in r²SCAN of a compound with moments on an open d shell can be several times too narrow."], "on_the_method": {"known_error": "We have no test on magnets or on bands as narrow as its electrons' and holes', whose masses depend strongly on the functional, and whose real carriers often hop as small polarons."}}, "run_times": {"this_property": ["r²SCAN single point with band energies, 5 runs (24 atoms, 128 k-points, spin-polarised): from 19 s (bands at 32 k-points) to 2.4 min (bands at 320 k-points) on 16 vCPUs, summing to 6.4 min.", "BoltzTraP2, band interpolation and Boltzmann transport (24 atoms, 6 bands, 371 irreducible k-points): 4 s on 4 vCPUs (Intel Xeon).", "Together these used 1.7 vCPU-hours."]}}